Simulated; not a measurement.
{"formula": "Ti3Ni4P4", "space_group": "Immm", "property": "orbital make-up of the electronic states", "method": {"name": "r²SCAN, with Löwdin's projections of the states", "program": "our DFT code", "known_error": "In our tests on 61 crystals, our DFT code and VASP agreed within 0.05 eV on a centre and 1 point on a share nine times in ten, but another choice of orbitals often changes a share by 10 to 60% of itself, and typically moves a centre by 0.1 eV, or by 0.3 for an early metal's d and 0.7 for a metal's p."}, "notes": ["Our DFT code projects the states on free atoms' orbitals, made orthogonal by Löwdin's method, and our own script averages over energy, so counts and shares are approximate.", "A shell's centre is the mean energy of the middle 80% of its filled states, over all its element's atoms, and its marks are the means around their 10% and 90% points. Its count includes its share of the bonds, so a formally empty shell has one too.", "Energies are from the Fermi level, and states are counted down to −12 eV, or −17 for Ti 3d and P 3p. A shell may have gaps between its marks, so its centre is a mean and needn't be a level. Weight in a distant band can pull a mark far out, and the centre too.", "Densities of states are of both spins, and are converged to about 5%, except beside narrow peaks and in dips. Those at the Fermi level are averaged over about 0.1 eV, so beside a steep edge they take in its tail.", "The rest of the states lies in shells that aren't named, such as most elements' outer s, or in no orbital, as between the atoms. Most metals' empty p shells aren't projected on, so their neighbours' counts and shares take in part of that weight."], "caution": "The crystal's structure or ground state is in some doubt; see the notes after the results.", "structure": {"cell": {"a": 3.52, "b": 6.475, "c": 11.914}, "sites": [["Ti", "2a", 0, 0, 0], ["Ti", "4j", 0.5, 0, 0.3872], ["Ni", "8l", 0, 0.3036, 0.3242], ["P", "4h", 0, 0.2123, 0.5], ["P", "4i", 0, 0, 0.2227]], "relaxed_in": "r²SCAN", "starting_structure": "a calculated one from the Alexandria database"}, "values": {"filled_shells": {"Ti 3d": {"electrons_per_atom": 3.0, "centre_eV": -2.55, "lower_mark_eV": -7.1, "upper_mark_eV": -0.3}, "Ni 3d": {"electrons_per_atom": 8.9, "centre_eV": -2.78, "lower_mark_eV": -5.1, "upper_mark_eV": -1.1}, "P 3p": {"electrons_per_atom": 3.9, "centre_eV": -5.29, "lower_mark_eV": -7.4, "upper_mark_eV": -2.0}}, "states_at_the_fermi_level_per_eV_per_atom": 0.57, "mean_states_per_eV_per_atom_in_ranges_from_the_fermi_level": {"−1.5 to 0 eV": 0.63, "−0.3 to 0 eV": 0.71, "0 to 0.3 eV": 0.47, "0 to 1.5 eV": 0.63}, "shares_at_the_fermi_level_percent": {"Ti 3d": 55, "Ni 3d": 31, "P 3p": 9, "the rest": 5}, "states_at_the_fermi_level_per_eV_per_atom_of_its_element": {"Ti 3d": 1.15, "Ni 3d": 0.48, "P 3p": 0.14}}, "ground_state": {"method": "r²SCAN", "program": "our DFT code", "energy_above_hull_meV_per_atom": 45, "magnetic_order": "none"}, "notes_on_the_results": {"notes": ["Within 1.5 eV of the Fermi level the density of states, per eV and atom and averaged over about 0.1 eV, is highest (1.00) at +1.35 eV. Within 1.5 eV of the Fermi level it is lowest (0.45) at +0.65 eV.", "The remaining notes are on the crystal's structure and ground state.", "The crystal lies 45 meV per atom above another structure of this formula, one from OQMD in space group Pm."]}, "run_times": {"this_property": ["Our DFT code, r²SCAN single point with density of states (11 atoms, 11×11×11 k-mesh, 19×19×19 k-mesh for the density of states): 3.0 min on 16 vCPUs (Intel Xeon)."]}}